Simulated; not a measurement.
{"formula": "RbLuS2", "space_group": "R-3m", "property": "surface energy and band edges", "of": {"face": "(0 0 0 1)", "termination": "half a plane of Rb, with S at 2.35 Å beneath it as cut"}, "method": {"name": "r²SCAN+rVV10 on a slab, with HSE06 for the band edges that are marked so", "program": "dft", "known_error": "In our tests on ten faces, ionisation energies were on average 0.4 eV off in HSE06 and 0.8 in r²SCAN, and up to 1.1 and 1.7 too low (MgO), and seven faces' affinities 0.3 and 0.4 eV off on average, and up to 0.9 and 1.2; the surface energy is untested."}, "notes": ["The cut leaves half of one plane on each side, and a face that ends in a whole plane can have very different values.", "The cut breaks 22.2 Rb–S (3.28 Å) bonds per nm², for the two new faces together.", "The slab is bare and stoichiometric. A learned potential (PET-OMat) chose its cut and starting positions, from which r²SCAN+rVV10 relaxed it, with its middle held. A reconstruction may have been missed.", "The remaining notes are on the crystal's structure and ground state.", "The gap in r²SCAN+rVV10 is typically 20 to 30% too narrow, by our tests."], "caution": "Some of these results are doubtful; see the notes after them.", "structure": {"cell": {"a": 3.951, "c": 22.792}, "sites": [["Rb", "3a", 0, 0, 0], ["Lu", "3b", 0, 0, 0.5], ["S", "6c", 0, 0, 0.2302]], "relaxed_in": "r²SCAN+rVV10", "starting_structure": "a measured one from the Crystallography Open Database", "slab": {"atoms": 24, "thickness_A": 22.8, "surface_cell": {"a": 3.95, "b": 6.84, "gamma": 90.0}}}, "values": {"surface_energy_J_per_m2": 0.67, "ionisation_energy_eV": 1.56, "electron_affinity_eV": -1.02, "ionisation_energy_hse06_eV": 1.91, "electron_affinity_hse06_eV": -1.31, "tensile_surface_stress_averaged_over_directions_N_per_m": 0.0, "outer_atoms_move_out_from_slab_middle_A": {"Rb": -0.32}}, "ground_state": {"method": "r²SCAN+rVV10", "program": "dft", "energy_above_hull_meV_per_atom": 0, "magnetic_order": "none"}, "notes_on_the_results": {"notes": ["The ionisation energy lies outside the usual range, so it may be wrong.", "The slab's lowest empty level lies 1.4 eV below the crystal's conduction band. It isn't counted as a state of the face, since it is bound by under 0.7 eV, if at all, and so probably spreads into the vacuum."]}, "run_times": {"this_property": ["The learned potential PET-OMat, first guess at the structure, which DFT may not use (4 atoms): 7 s on 4 vCPUs (AMD EPYC).", "The learned potential PET-OMat, screening and relaxations of candidate slabs, 3 runs (at most 128 atoms): from 24 s (1 face) to 96 s (13 faces) on 16 vCPUs, summing to 2.7 min.", "r²SCAN+rVV10 relaxation in a fixed cell, 6 runs (cell with vacuum): from 10 s (24 atoms, 15 k-points, 2 steps) to 45 s (56 atoms, 9 k-points, 4 steps) on 16 vCPUs, summing to 2.4 min.", "r²SCAN+rVV10 single point, 6 runs (cell with vacuum): from 10 s (20 atoms, 18 k-points) to 41 s (40 atoms, 9 k-points) on 16 vCPUs (Intel Xeon), summing to 2.0 min.", "r²SCAN+rVV10 single point, 6 runs: from 8 s (8 atoms, 72 k-points) to 33 s (16 atoms, 18 k-points, cell with vacuum) on 4 vCPUs (Intel Xeon), summing to 1.7 min.", "r²SCAN+rVV10 single point with band energies, 3 runs (cell with vacuum): from 30 s (24 atoms, 18 k-points, bands at 26 k-points) to 45 s (56 atoms, 9 k-points, bands at 20 k-points) on 16 vCPUs, summing to 1.9 min.", "r²SCAN+rVV10 single point with band energies, 2 runs (4 atoms, bands at 1 k-point): 4 s (100 k-points) and 4 s (81 k-points) on 4 vCPUs (Intel Xeon).", "HSE06 single point with band energies (4 atoms, 100 k-points, bands at 2 k-points): 9 s on 16 vCPUs (AMD EPYC).", "HSE06 single point, 3 runs (cell with vacuum): from 24 s (16 atoms, 8 k-points) to 1.7 min (40 atoms, 4 k-points) on 16 vCPUs (Intel Xeon), summing to 3.0 min.", "Together these used 3.3 vCPU-hours.", "These runs were for 3 cuts of its faces together."]}}